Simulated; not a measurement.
{"formula": "TlBiCoF6", "space_group": "P3", "property": "magnetic ground state among collinear orders", "method": {"name": "r²SCAN+U (U = 2.3 eV on Co)", "program": "dft", "known_error": "On oxides and halides with a U in our tests, it told rightly whether a magnet has a net moment or is an antiferromagnet in 158 of 184, missed measured ordered moments by 0.3 μB on average, and gave an order to 10 of 11 that really have none. Its competing phases and elements may have used any of our builds. Put on one zero, their energies agreed within 0.13 meV per atom in nine of ten, but about one magnetic run in fifty ended in another state."}, "notes": ["The moments are spins alone, and a site's is that within a sphere whose radius is about 0.4 of its atom's shortest bond.", "The values with spin–orbit coupling rest on a further run, with no atom moved and the spins started along c. All the others leave it out.", "In our tests on five chlorides and bromides, the gap in r²SCAN with a U was up to 1.5 eV too narrow. We have tested no fluoride, whose gap may be several eV too narrow.", "With spin–orbit coupling a gap in r²SCAN+U is usually too narrow, so it needn't be nearer the real one than the gap without."], "caution": "Some of these results are doubtful; see the notes after them.", "structure": {"cell": {"a": 5.82, "c": 5.147}, "sites": [["Tl", "1a", 0, 0, 0], ["Bi", "1b", "1/3", "2/3", 0.4964], ["Co", "1c", "2/3", "1/3", 0.5907], ["F", "3d", 0.0204, 0.5763, 0.7852], ["F", "3d", 0.3453, 0.0655, 0.3862]], "relaxed_in": "r²SCAN+U (U = 2.3 eV on Co)", "starting_structure": "a calculated one from the Alexandria database"}, "values": {"magnetic_order": "ferromagnetic", "kind_of_order_is_decided_in_this_method": false, "net_moment_μB_per_formula_unit": 3.0, "magnetisation_T": 0.23, "site_moments_μB": {"Co": 2.64}, "with_spin_orbit": {"sizes_of_spin_moments_μB": {"Co": 2.63}, "net_spin_moment_μB_per_formula_unit": 3.0}, "without_it_on_the_same_k_points": {"sizes_of_spin_moments_μB": {"Co": 2.64}, "net_spin_moment_μB_per_formula_unit": 3.0}, "list_of_orders": [{"order": "spins opposed in all of the Co–Co pairs at 5.15 Å and 2/3 at 5.82 Å", "energy_meV_per_magnetic_atom": -0.2}, {"order": "spins opposed in none of the Co–Co pairs at 5.15 Å and 2/3 at 5.82 Å", "energy_meV_per_magnetic_atom": -0.2}, {"order": "spins opposed in all of the Co–Co pairs at 5.15 Å and none at 5.82 Å", "energy_meV_per_magnetic_atom": 0.0}, {"order": "parallel spins", "energy_meV_per_magnetic_atom": 0}]}, "ground_state": {"method": "r²SCAN+U", "program": "dft", "energy_above_hull_meV_per_atom": 72}, "notes_on_the_results": {"notes": ["By their coarse meshes of k-points, the list's energies can be several meV off.", "The lowest orders that were compared lie within 1 meV per magnetic atom of each other, so in this method the crystal would order only below about 10 K, if at all, unless other pairs of spins couple more strongly.", "The magnetic order is undecided, since the lowest states are too close to rank with confidence. One of them has opposed spins and no net moment, and the values are for another.", "No state is clearly lower than this one, of those found from five collinear starts. The list's distances and energies, per Co, are from rougher runs with fewer k-points, on the structure relaxed from parallel spins. With the full k-points, and relaxed only where that promised a gain, the best other state lies 0.2 meV per Co lower. That is so slight that parallel spins are shown by convention. The gap depends on the order: in r²SCAN+U and on the same k-points, another state, with opposed spins and no net moment, has a gap that is 0.10 eV wider. The list leaves out the state without moments, which lies at +2896.", "The electrons with a U may settle in several states, and this is the lowest that a search found in this cell."]}}